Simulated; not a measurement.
{"formula": "LuNiC2", "space_group": "Amm2", "property": "sound speeds, the Debye temperature, and rough estimates of the thermal conductivity", "method": {"name": "Christoffel's equation for sound, starting from the crystal as relaxed in LDA", "program": "dft", "run_in": "LDA", "by_quantity": ["Debye temperature, longitudinal speed of sound, transverse speed of sound: LDA, from the elastic constants"], "in_general": "The elastic constants, from strained cells in the ground state's own method, give the speeds and the Debye temperature. Cahill's model gives the conductivity of a glass, and Slack's formula a rough one for the crystal, with no scattering calculated and the anharmonicity guessed from Poisson's ratio. In our test on 51 measured crystals, with r²SCAN's elastic constants, Slack's was typically off by a factor of 2.6, either way. The ground state's own program gives the stresses. Our own scripts fit the elastic constants to them, and apply the published formulas."}, "structure": {"cell": {"a": 3.374, "b": 4.42, "c": 5.823}, "sites": [["Lu", "2a", 0, 0, 0], ["Ni", "2b", 0.5, 0, 0.3901], ["C", "4e", 0.5, 0.1548, 0.7005]], "relaxed_in": "LDA", "starting_structure": "a calculated one from the Materials Project"}, "values": {"longitudinal_sound_speed_of_a_polycrystal_in_km/s": 5.98, "shear_sound_speed_of_a_polycrystal_in_km/s": 3.45, "Debye_mean_of_the_sound_speeds_in_km/s": 3.79, "highest_sound_speed_in_any_direction_in_km/s": 7.05, "lowest_sound_speed_in_any_direction_in_km/s": 3.14, "acoustic_impedance_of_a_polycrystal_in_MRayl": 59.0, "Debye_temperature_from_the_elastic_constants_in_K": 510, "least_lattice_thermal_conductivity_at_300_K_by_Cahill's_model_in_W/(m_K)": 1.23, "lattice_thermal_conductivity_at_300_K_by_Slack's_formula_in_W/(m_K)": null}, "notes_on_the_results": {"notes": ["Sound, from the elastic constants by the DFT code's LDA: in a polycrystal 5.98 km/s lengthwise and 3.45 in shear, from a bulk modulus of 196 GPa, a shear modulus of 117 GPa and a density of 9.85 g/cm³. Its acoustic impedance is 59.0 MRayl.", "The three waves' speeds in km/s are 5.01, 3.28 and 3.14 along a; 6.95, 3.96 and 3.14 along b; 6.40, 3.96 and 3.28 along c. Over all directions they range from 3.14 to 7.05.", "Debye temperature: 510 K, from a mean speed of 3.79 km/s, which is over the single crystal's directions and weights the slowest waves most.", "Cahill's model gives 1.23 W/(m K) at 300 K for the conductivity that its lattice would have as a glass, which is roughly the least that it could have.", "In LDA it is a metal, whose electrons carry and scatter heat, so Slack's estimate is left out."]}, "run_times": {"this_calculation": ["LDA relaxation in a fixed cell for the elastic constants, 6 runs (4 atoms, 8,800 k-points, 5 steps): 81 s to 3.2 min each on 16 vCPUs (AMD EPYC), summing to 11 min."]}}